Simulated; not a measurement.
{"formula": "PtAg4Au", "space_group": "P4/mmm", "property": "Mössbauer parameters", "of": {"nucleus": "197Au"}, "method": {"name": "r²SCAN", "program": "dft", "known_error": "Those of linear gold(I) were 11 to 38% too small, and those of square-planar gold(III) up to 1.9 mm/s off, most of all where the measured one is near zero."}, "notes": ["Spin–orbit coupling is left out, which can move the gradients at and beside Pt and Au. In our tests it moved some heavy elements' by next to nothing, and Bi's in Bi₂Se₃ by over half."], "values": {"sites": {"Au": {"isomer_shift_mm_per_s": null, "quadrupole_splitting_mm_per_s": 0.65, "Vzz_1e21_V_per_m2": 6.12, "asymmetry": 0, "Vzz_axis": "along c"}}}, "structure": {"cell": {"a": 2.851, "c": 12.456}, "sites": [["Pt", "1a", 0, 0, 0], ["Ag", "2g", 0, 0, 0.3295], ["Ag", "2h", 0.5, 0.5, 0.1613], ["Au", "1d", 0.5, 0.5, 0.5]], "relaxed_in": "r²SCAN", "starting_structure": "a calculated one from the Alexandria database"}, "ground_state": {"method": "r²SCAN", "program": "dft", "energy_above_hull_meV_per_atom": 34, "magnetic_order": "none"}, "notes_on_the_results": {"notes": ["The parameters are for atoms at rest. Velocities are for the γ ray of 77.3 keV. The splitting has the sign of eQVzz, for the ground level's tabulated quadrupole moment Q of +547 mb (Stone, IAEA, INDC(NDS)-0833, 2021).", "At Au the isomer shift comes out as +0.78 mm/s.", "By Löwdin's projections in the DFT code, Au's d orbitals hold 9.78 electrons, and dxy + dx²−y² − (dxz + dyz)/2 − dz² is −0.02, with z along the axis of Vzz. These counts move charge from anions to cations, so they compare only between sites with like neighbours, and to about 0.03 electron. A positive imbalance makes Vzz more positive, but uneven p orbitals, which aren't counted, often outweigh it.", "The isomer shift is against a source in Pt, from the density at the nucleus by a straight line that is fitted to the measured shifts of 12 sites. It misses those by nearly a fifth of their range, so the shift isn't given as a value."]}, "run_times": {"this_property": ["r²SCAN single point with electric field gradients (6 atoms, 4,000 k-points): 1.9 min on 4 vCPUs (Intel Xeon).", "r²SCAN single point with electric field gradients on a coarser k-mesh as a check (6 atoms, 1,936 k-points): 31 s on 4 vCPUs (Intel Xeon).", "r²SCAN single point (6 atoms, 864 k-points): 15 s on 4 vCPUs (AMD EPYC).", "Together these used 11 vCPU-minutes."]}}